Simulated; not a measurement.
{"what": "One Ar atom of 50 eV hits bare W(110), at 75° from the normal, as an ion from a plasma would", "aimed_at": "point 2 of an evenly scattered sequence, travelling at 36° from the x axis", "series": "Other records change one of the energy, the projectile, the angle, the aim and the surface.", "method": "Born–Oppenheimer dynamics on r²SCAN forces from plane-wave PAW DFT in VASP, at a cutoff of 400 eV, with the PAW files W_sv_GW and Ar_GW, the Γ point, Gaussian smearing of 0.2 eV and no dipole correction. Our script moved the atoms by velocity Verlet, with a varying time step. The slab was relaxed in r²SCAN, to forces of 0.03 eV/Å, and starts at rest, with no thermal or zero-point motion. The Ar arrives as a neutral atom with 50 eV far from the surface, and stands for an ion that has been neutralised on its way in. The atoms at the slab's back are on weak springs, with friction and a mass of at least 16 daltons, so that they take up the shock as a deep solid would. Atoms over 5.4 Å to the side of the first contact have a weaker friction, which takes up what would have spread sideways, unless the projectile has touched them or they're off their sites. Spin-polarised states are tried as atoms come loose, but only for H and for those with two or more unpaired electrons when free, and not always for fast ones, which can be taken out from 1 Å beyond a bond's length. If a trial's state is lower, and the atom or group that gains the moment is loose, that gets the difference back as motion, having been pulled back by too high a state. Otherwise the difference is lost. Whatever comes clear of the slab is taken out of the cell, and its energy is corrected for the rest of its way by calculating it and the slab apart. The run ends 60 fs after the last atom had 1 eV or was on its way out, or at a limit of time or steps. It goes on for up to 510 fs after the hardest collision while a halogen, or a projectile heavier than He, is driven in and most of the energy is potential, since it may then rebound. If a bond has changed, an atom other than H is over 2 Å from its place, or the slab has gained or lost an atom, it's then relaxed with its back held, which is a sudden quench.", "surface": "The slab was cut from the bulk crystal, with 5 atomic layers. The lowest 2 are held at the bulk's places. For this impact it was repeated sideways, to 2.17 times the area. The cell is W₁₃₀, over 184 Å², and 8.9 Å thick. Here only 26 atoms count as its back, and the rest are free.", "known_errors": "This is one trajectory, and no yield or mean. The first collision changes smoothly with the aim and the energy, but what leaves and what damage stays can change wholly with a shift of a few tenths of an Å, as a real surface's vibrations would bring. The surface is undamaged, where one under a plasma is soon disordered. The electrons stay in their ground state, so an ion's neutralisation energy and any heating of the electrons are left out. The usual cells' sizes and frictions were tested with the learned potential NEP89 and a ZBL repulsion, on 780 impacts of Ar at 25 to 75 eV on 13 surfaces, against cells of about 800 to 1,500 atoms, which for the amorphous ones were wider but no deeper. The projectile's fate was the same in 97%, and the energy that it kept differed by a mean 0.4% of the impact's. Where either cell lost an atom off its top, both lost as many in about 70%. The counts of broken bonds differed by 28% of their mean. In r²SCAN this method passed our check against measured scattering and trapping of noble gases on Pt and W, which doesn't test damage or sputtering. For Xe of 4 to 14 eV on Pt(111), the 89 of 96 trajectories that left at the measured angles lost a mean 47% of their energy, against 53% measured at 800 K (Rettner, Barker and Bethune, Phys. Rev. Lett. 67, 2183 (1991), read off a later replot). Their mean error was 11% of the loss, and 34% of its larger changes, of which 94% had the right sign. That met the mark that we had set beforehand. Of He atoms of 8, 15 and 25 eV on W(100), in a narrower cell of 64 atoms with the c(2×2) reconstruction, 0 of 32, 4 of 32, 9 of 32 weren't reflected, which a thin slab and a short run overstate, against 1%, 6%, 20% measured (van Gorkum and Kornelsen, Radiat. Eff. 52, 25 (1980)). That met the mark that we had set beforehand.", "doubts": ["Some of these results are doubtful; see the notes after them."], "depths": "Depths count down from the host's top, which is the highest atom of its own elements in the slab at rest, outside any loose molecule, and are negative above that. Bonds are judged by distance.", "first_atoms_near_the_line_of_flight_in_r²SCAN": [{"atom": "W", "depth_Å": 0.0, "off_the_line_by_Å": 1.83, "bonded_to": "10 W", "its_shortest_bond_Å": 2.67, "Bader_charge_e": -0.06}, {"atom": "W", "depth_Å": 0.0, "off_the_line_by_Å": 1.43, "bonded_to": "10 W", "its_shortest_bond_Å": 2.67, "Bader_charge_e": -0.06}, {"atom": "W", "depth_Å": 0.0, "off_the_line_by_Å": 1.71, "bonded_to": "10 W", "its_shortest_bond_Å": 2.67, "Bader_charge_e": -0.06}, {"atom": "W", "depth_Å": 0.0, "off_the_line_by_Å": 0.45, "bonded_to": "10 W", "its_shortest_bond_Å": 2.67, "Bader_charge_e": -0.06}], "outcome_in_r²SCAN": "The Ar is reflected, and keeps 49.02 eV (98.0% of its energy). Nothing else leaves within 217 fs. No bond is left broken or new.", "the_trajectory_in_r²SCAN": {"fs": 217, "steps": 198, "the_projectile's_greatest_depth_Å": -1.79, "its_closest_approaches_Å": {"W": 2.03}, "what_came_clear": [{"what": "Ar", "through": "the top", "clear_after_fs": 156, "kinetic_energy_far_away_eV": 49.02, "degrees_from_the_normal": 74, "turned_by_degrees": 31, "cost_of_the_rest_of_its_way_when_taken_out_eV": 0.02}], "greatest_kinetic_energy_of_one_of_the_slab's_atoms_eV": {"W": {"in_the_trajectory": 0.29, "from_a_head-on_collision_of_two_free_atoms": 29.33}}, "where_the_energy_is_at_the_end_eV": {"the_motion_of_all_that_left": 49.02, "the_motion_of_all_that_stayed": 0.33, "potential_energy": 0.24, "taken_up_by_friction": 0.11, "lost_by_the_total's_error": 0.29}, "some_steps": {"columns": ["fs", "the projectile's depth, Å", "its kinetic energy, eV", "its nearest atom, Å", "the slab's kinetic energy, eV", "the potential energy, eV"], "rows": [[0.8, -4.25, 50.02, "W 4.35", 0.0, -0.03], [5.0, -4.08, 49.99, "W 4.16", 0.0, -0.03], [9.2, -3.91, 49.99, "W 4.07", 0.0, -0.02], [13.4, -3.74, 49.95, "W 4.09", 0.0, -0.02], [17.6, -3.57, 49.94, "W 3.73", 0.0, -0.01], [21.8, -3.4, 49.92, "W 3.44", 0.0, 0.0], [25.9, -3.23, 49.88, "W 3.25", 0.0, 0.02], [30.1, -3.07, 49.79, "W 3.19", 0.0, 0.11], [63.9, -1.93, 47.47, "W 2.18", 0.05, 2.41], [78.6, -1.8, 45.94, "W 2.03", 0.29, 3.7], [89.9, -1.98, 47.46, "W 2.52", 0.48, 1.98], [119.6, -3.02, 49.18, "W 3.03", 0.26, 0.49], [153.4, -4.41, 49.08, "W 4.60", 0.18, 0.44], [199.2, null, null, null, 0.3, 0.3]]}}, "the_hardest_collision": {"about": "The step with the greatest force on the projectile, before anything had left. Its potential energy counts from the slab at rest and the projectile far away, and is a single point in each method on r²SCAN's structures. ", "fs": 78.6, "depth_Å": -1.8, "nearest_atom": "W", "distance_Å": 2.03, "r²SCAN_force_eV_per_Å": 11.5, "the_projectile's_kinetic_energy_eV": 45.94, "potential_energy_eV": {"r²SCAN": 3.7, "r²SCAN+rVV10": 3.49, "PBEsol": 3.25, "RPBE": 4.36}, "the_methods'_spread": "1.11 eV, which is 2% of the impact's energy", "potential_energy_in_tests_eV": {"r²SCAN with more k-points": 3.67}}, "starting_structure": {"about": "36 atoms at and beneath the first contact, relaxed in r²SCAN. All places are in Cartesian Å, with x and y from the aim, and z from the host's top. The line of flight crosses x = y = 0 at z = 2.00.", "cell": [[8.579, -10.784, 0.0], [13.821, 4.044, 0.0], [0.0, 0.0, 22.9]], "atoms": ["W -1.18 -1.29 0.00", "W -4.03 -2.63 0.00", "W -3.56 0.06 0.00", "W -1.65 -3.98 0.00", "W -0.70 1.41 0.00", "W 1.21 -2.63 0.00", "W -6.42 -1.29 0.00", "W -4.51 -5.33 0.00", "W 1.68 0.06 0.00", "W -3.08 2.76 0.00", "W -5.94 1.41 0.00", "W 0.73 -5.33 0.00", "W -2.13 -6.68 0.00", "W -6.89 -3.98 0.00", "W -2.61 -1.96 -2.15", "W -2.13 0.74 -2.15", "W -0.22 -3.31 -2.15", "W -4.99 -0.61 -2.15", "W -3.08 -4.66 -2.15", "W 0.25 -0.61 -2.15", "W -5.46 -3.31 -2.15", "W -4.51 2.08 -2.15", "W -0.70 -6.00 -2.15", "W 0.73 2.08 -2.15", "W 2.64 -1.96 -2.15", "W -1.65 3.43 -2.15", "W -7.85 -1.96 -2.15", "W -5.94 -6.00 -2.15", "W 2.16 -4.66 -2.15", "W -7.37 0.74 -2.15", "W -1.18 -1.29 -4.40", "W -4.03 -2.63 -4.40", "W -3.56 0.06 -4.40", "W -1.65 -3.98 -4.40", "W -0.70 1.41 -4.40", "W 1.21 -2.63 -4.40"]}, "notes_on_the_results": {"doubts": ["The total energy's final error, of 0.29 eV (under 1% of the impact's energy), is over a tenth of the little that the projectile lost."]}, "run_times": ["r²SCAN relaxation in VASP, 2 runs (130 atoms): 6,508 to 8,967 s each on 32 vCPUs (AMD EPYC).", "single points of a free atom or molecule in VASP, in several spin states (r²SCAN) (1 atoms): 32 s on 16 vCPUs (AMD EPYC).", "a leg of a r²SCAN trajectory in VASP, 2 runs (131 atoms): 10,162 to 12,092 s each on 32 vCPUs (AMD EPYC).", "single points in VASP (r²SCAN, r²SCAN+rVV10, PBEsol, RPBE), 2 runs (130 to 131 atoms): 1,585 to 1,889 s each on 32 vCPUs (AMD EPYC, Intel Xeon).", "single points of a free atom or molecule in VASP, in several spin states (r²SCAN, r²SCAN+rVV10, PBEsol, RPBE) (1 atoms): 54 s on 16 vCPUs (AMD EPYC).", "r²SCAN single point in VASP, with Bader's charges by critic2 (130 atoms): 938 s on 32 vCPUs (AMD EPYC).", "single point in VASP (r²SCAN), 2 runs (130 to 131 atoms): 3,991 to 4,326 s each on 32 vCPUs (AMD EPYC)."]}